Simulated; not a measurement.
{"formula": "Ni3AuN", "space_group": "Pm-3m", "property": "electric field gradients and quadrupole couplings", "method": {"name": "r²SCAN", "program": "our DFT code", "known_error": "In our tests on 74 crystals, none a known magnet or with a U, 83 quadrupole couplings lay typically 10% from the measured ones, but small ones can be far off, and in four salts with nearly degenerate d orbitals Fe's Mössbauer splittings were mostly 1.6 to 3 times too large."}, "notes": ["The gradients are for atoms at rest. Vzz is the tensor's principal value of largest size. A coupling is the size of eQVzz/h, for the isotope's tabulated quadrupole moment Q (Stone, IAEA, INDC(NDS)-0833, 2021).", "Spin–orbit coupling is left out, which can move the gradients at and beside Au. In our tests it moved some heavy elements' by next to nothing, and Bi's in Bi₂Se₃ by over half.", "The gradient at Ni is less sure than the known error says. In our repeats of gradients over 0.3 × 10²¹ V/m² that passed our other checks, our DFT code's and VASP's sizes differed by over a quarter at 17 of 48 sites of Ni and 12 of 44 of Ir, against 4% of all others.", "The gradients are those of the magnetic state, whose order, uneven filling of the orbitals or slight distortion can give a site a gradient or an asymmetry that the structure's symmetry forbids. Where it makes a site's atoms differ, the largest is given. An NQR line leaves out the hyperfine field of that order, which would split it."], "caution": "The crystal's structure or ground state is in some doubt; see the notes after the results.", "structure": {"cell": {"a": 3.801}, "sites": [["Ni", "3c", 0, 0.5, 0.5], ["Au", "1a", 0, 0, 0], ["N", "1b", 0.5, 0.5, 0.5]], "relaxed_in": "r²SCAN", "starting_structure": "a calculated one, made by putting other elements into a structure from the Materials Project or the Crystallography Open Database and relaxing it with the learned potential PET-OMat"}, "values": {"sites": {"Ni": {"Vzz_1e21_V_per_m2": 6.9, "asymmetry": 0.0, "Vzz_axis": "along ⟨100⟩ (towards a neighbouring N)", "isotope": "61Ni", "quadrupole_coupling_size_MHz": 27.0, "highest_NQR_line_MHz": 13.5}, "Au": {"Vzz_1e21_V_per_m2": 0.0}, "N": {"Vzz_1e21_V_per_m2": 0.0}}}, "ground_state": {"method": "r²SCAN", "program": "our DFT code", "energy_above_hull_meV_per_atom": 0, "magnetic_order": "ferromagnetic"}, "notes_on_the_results": {"notes": ["Among the atoms of Ni, Vzz lies along 3 different directions.", "By Löwdin's projections, Ni's d orbitals hold 8.79 electrons, and dxy + dx²−y² − (dxz + dyz)/2 − dz² is +0.51, with z along the axis of Vzz. These counts move charge from anions to cations, so they compare only between sites with like neighbours, and to about 0.03 electron. A positive imbalance makes Vzz more positive, but uneven p orbitals, which aren't counted, often outweigh it.", "The remaining notes are on the crystal's structure and ground state.", "DFT often gives a metal weak moments that the real one lacks, so this one's may not be real."]}, "run_times": {"this_property": ["Our DFT code, r²SCAN single point with electric field gradients, 2 runs (5 atoms, spin-polarised): 40 s (3,456 k-points) and 63 s (6,750 k-points) on 4 vCPUs (AMD EPYC).", "Our DFT code, r²SCAN single point (5 atoms, 1,458 k-points, spin-polarised): 25 s on 4 vCPUs (AMD EPYC).", "Together these used 8.5 vCPU-minutes."]}}